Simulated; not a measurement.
{"formula": "K2HfF6", "space_group": "C2/c", "property": "phonon spectrum", "method": {"name": "harmonic phonons by finite displacements in r²SCAN", "program": "The DFT code for the forces and phonopy 4.13 for the interpolation, with our own scripts for the force constants and sums", "known_error": "In our tests of r²SCAN on insulators without moments, the highest optical frequency at Γ, without any longitudinal shift, was typically 1.3% from the measured one (91 crystals) and the entropy at 298 K 1.2% (62), with nine in ten within about 6 and 4%, but one soft polar mode was 30% too low."}, "notes": ["The force constants are from frozen waves at 6 distinct wavevectors, on a superlattice that is at least 13 Å across.", "The LO–TO splitting is from Born charges and ε∞ found by perturbation theory with r²SCAN.", "The sums over the modes are given whether or not the crystal survives to each temperature, and leave out anharmonicity and thermal expansion.", "An instability between the calculated wavevectors could be missed, as could a weak one to a uniform strain.", "The Debye temperature is that of a Debye spectrum with the same mean frequency, and can lie far from the usual one, which rests on the sound waves.", "The dispersion's lines are in the reciprocal axes of the conventional cell, and run from Γ up to the wave that doubles the primitive cell. A point with * is interpolated, which is least sure for the lowest branches, and can make a real mode imaginary. At ζ = 0 the longitudinal modes have their shift for that direction.", "Wavevectors q are in the reciprocal axes of the conventional cell. After ≡ comes the shortest equivalent one.", "The values leave out spin–orbit coupling.", "The remaining notes are on the crystal's structure and ground state.", "The gap of a halide in r²SCAN is typically 25 to 35% too narrow, by our tests."], "values": {"has_imaginary_modes": false, "highest_frequency_cm-1": 549, "optical_frequencies_at_gamma_cm-1": [50, 74, 84, 89, 95, 97, 111, 112, 114, 124, 135, 141, 144, 150, 155, 158, 165, 166, 171, 177, 181, 198, 201, 211, 228, 235, 244, 264, 278, 288, 294, 307, 312, 317, 326, 344, 358, 373, 373, 378, 386, 392, 396, 426, 428, 430, 439, 443, 453, 528, 549], "frequencies_at_zone_boundary_cm-1": {"q = (1, 0, 0) ≡ (0, 1, 0)": [31, 53, 57, 67, 74, 84, 91, 92, 100, 107, 108, 126, 126, 127, 128, 132, 134, 157, 158, 162, 173, 176, 176, 188, 199, 204, 210, 230, 244, 247, 260, 271, 287, 299, 299, 312, 324, 335, 353, 368, 371, 372, 384, 393, 395, 404, 431, 435, 439, 445, 457, 478, 530, 549], "q = (0, 0, 1/2)": [42, 42, 54, 54, 75, 75, 91, 91, 115, 115, 123, 123, 131, 131, 145, 145, 147, 147, 156, 156, 161, 161, 181, 181, 204, 204, 232, 232, 249, 249, 274, 274, 297, 297, 315, 315, 323, 323, 352, 352, 376, 376, 386, 386, 417, 417, 427, 427, 437, 437, 455, 455, 541, 541], "q = (1/2, 1/2, 0)": [42, 55, 60, 82, 83, 86, 91, 96, 106, 107, 113, 117, 121, 126, 138, 139, 143, 149, 157, 164, 171, 172, 176, 188, 198, 202, 209, 223, 232, 245, 263, 274, 290, 302, 307, 314, 321, 331, 352, 355, 376, 377, 378, 391, 399, 400, 422, 423, 439, 452, 466, 515, 523, 544], "q = (1/2, 1/2, 1/2)": [50, 66, 69, 72, 85, 94, 101, 106, 113, 114, 117, 119, 121, 137, 137, 140, 143, 145, 152, 154, 159, 167, 178, 180, 206, 207, 226, 230, 234, 238, 250, 252, 302, 308, 319, 319, 322, 335, 345, 348, 364, 371, 388, 396, 409, 412, 415, 417, 445, 447, 485, 485, 537, 537], "q = (1, 0, 1/2) ≡ (0, 1, 1/2)": [57, 57, 67, 67, 72, 72, 97, 97, 111, 111, 120, 120, 128, 128, 141, 141, 147, 147, 155, 155, 160, 160, 182, 182, 208, 208, 237, 237, 242, 242, 248, 248, 297, 297, 312, 312, 328, 328, 358, 358, 368, 368, 392, 392, 404, 404, 434, 434, 441, 441, 460, 460, 542, 542]}, "dispersion_cm-1": {"(ζ, 0, 0)": {"ζ = 0": [0, 0, 0, 50, 84, 89, 89, 95, 99, 111, 112, 114, 125, 135, 141, 144, 150, 155, 158, 166, 171, 175, 177, 191, 198, 201, 211, 228, 235, 243, 264, 287, 288, 307, 312, 317, 317, 326, 344, 358, 373, 373, 378, 386, 392, 396, 426, 430, 439, 443, 453, 523, 528, 549], "ζ = 1/2*": [44, 50, 62, 79, 81, 85, 94, 98, 102, 106, 118, 120, 124, 128, 136, 136, 142, 146, 149, 165, 172, 175, 184, 185, 198, 202, 209, 223, 231, 245, 264, 272, 291, 305, 306, 310, 321, 330, 347, 360, 373, 376, 380, 395, 397, 402, 422, 425, 440, 450, 466, 514, 524, 544], "ζ = 1": [31, 53, 57, 67, 74, 84, 91, 92, 100, 107, 108, 126, 126, 127, 128, 132, 134, 157, 158, 162, 173, 176, 176, 188, 199, 204, 210, 230, 244, 247, 260, 271, 287, 299, 299, 312, 324, 335, 353, 368, 371, 372, 384, 393, 395, 404, 431, 435, 439, 445, 457, 478, 530, 549]}, "(0, ζ, 0)": {"ζ = 0": [0, 0, 0, 50, 73, 84, 89, 95, 97, 112, 112, 114, 124, 141, 144, 150, 154, 155, 158, 165, 166, 171, 181, 186, 199, 201, 211, 228, 243, 248, 264, 278, 288, 294, 307, 312, 322, 336, 344, 371, 373, 373, 378, 386, 392, 426, 427, 428, 430, 443, 453, 485, 528, 549], "ζ = 1/2*": [22, 34, 52, 60, 65, 86, 86, 95, 103, 107, 107, 119, 123, 137, 138, 139, 147, 154, 157, 165, 171, 173, 179, 188, 197, 202, 211, 229, 244, 247, 262, 275, 284, 300, 302, 311, 323, 335, 354, 365, 369, 373, 380, 391, 393, 415, 428, 432, 441, 441, 455, 481, 529, 549], "ζ = 1": [31, 53, 57, 67, 74, 84, 91, 92, 100, 107, 108, 126, 126, 127, 128, 132, 134, 157, 158, 162, 173, 176, 176, 188, 199, 204, 210, 230, 244, 247, 260, 271, 287, 299, 299, 312, 324, 335, 353, 368, 371, 372, 384, 393, 395, 404, 431, 435, 439, 445, 457, 478, 530, 549]}, "(0, 0, ζ)": {"ζ = 0": [0, 0, 0, 50, 79, 84, 89, 95, 97, 111, 112, 114, 124, 135, 141, 144, 150, 155, 158, 166, 167, 171, 177, 198, 198, 211, 228, 235, 243, 250, 264, 281, 288, 306, 312, 317, 326, 326, 344, 358, 373, 378, 383, 392, 396, 425, 426, 430, 439, 443, 453, 461, 528, 549], "ζ = 1/4*": [24, 27, 41, 69, 74, 77, 81, 96, 101, 110, 110, 127, 132, 136, 143, 144, 151, 151, 152, 159, 163, 165, 184, 192, 199, 207, 229, 234, 244, 256, 263, 284, 286, 308, 309, 317, 325, 325, 347, 357, 374, 376, 385, 387, 406, 423, 426, 429, 437, 444, 447, 461, 532, 547], "ζ = 1/2": [42, 42, 54, 54, 75, 75, 91, 91, 115, 115, 123, 123, 131, 131, 145, 145, 147, 147, 156, 156, 161, 161, 181, 181, 204, 204, 232, 232, 249, 249, 274, 274, 297, 297, 315, 315, 323, 323, 352, 352, 376, 376, 386, 386, 417, 417, 427, 427, 437, 437, 455, 455, 541, 541]}}, "density_of_states": {"bin_width_cm-1": 40, "percent_of_modes": [1, 8, 12, 15, 9, 8, 6, 7, 7, 9, 7, 6, 1, 4]}, "mean_frequency_cm-1": 248, "mean_frequency_by_element_cm-1": {"K": 134, "Hf": 170, "F": 299}, "debye_temperature_of_the_mean_frequency_K": 476, "widest_gap_cm-1": 0, "zero_point_energy_meV_per_atom": 46.2, "vibrational_free_energy_meV_per_atom": {"50 K": 46, "100 K": 43, "200 K": 29, "298 K": 5, "600 K": -106, "1000 K": -312}, "vibrational_entropy_J_per_K_mol_atoms": {"50 K": 2.6, "100 K": 8.2, "200 K": 18.7, "298 K": 26.9, "600 K": 43.0, "1000 K": 55.4}, "isochoric_heat_capacity_J_per_K_mol_atoms": {"50 K": 5.1, "100 K": 11.5, "200 K": 18.8, "298 K": 21.6, "600 K": 24.0, "1000 K": 24.6}, "isochoric_specific_heat_at_298_K_J_per_g_K": 0.525, "mean_on_site_force_constant_N_per_m": {"K": 46, "Hf": 466, "F": 120}, "rms_displacement_along_one_axis_at_298_K_Å": {"K": 0.126, "Hf": 0.083, "F": 0.126}, "rms_displacement_along_one_axis_at_0_K_Å": {"K": 0.06, "Hf": 0.031, "F": 0.065}, "rms_displacement_by_axis_at_298_K_Å": {"K": {"a": 0.129, "b": 0.127, "c": 0.122}, "Hf": {"a": 0.08, "b": 0.093, "c": 0.076}, "F": {"a": 0.125, "b": 0.119, "c": 0.132}}}, "structure": {"cell": {"a": 6.552, "b": 11.387, "c": 6.87, "beta": 90.95}, "sites": [["K", "8f", 0.021, 0.1561, 0.0024], ["Hf", "4e", 0, 0.4516, 0.25], ["F", "8f", 0.0337, 0.4011, 0.954], ["F", "8f", 0.1899, 0.3062, 0.2766], ["F", "8f", 0.2095, 0.0132, 0.2801]], "relaxed_in": "r²SCAN", "starting_structure": "a calculated one from the Materials Project"}, "ground_state": {"method": "r²SCAN", "program": "dft", "energy_above_hull_meV_per_atom": 0, "magnetic_order": "none"}, "notes_on_the_results": {"notes": ["The optical frequencies at Γ are without the shift of the longitudinal modes, which takes none above the highest.", "The zone's boundary is listed only where a wave doubles the cell. The softest mode there has 49% of its kinetic energy on Hf and 42% on F. F moves furthest.", "The spectrum has no gap wider than 6 cm⁻¹."]}, "run_times": {"this_property": ["r²SCAN single point, 29 runs (18 atoms, 48 k-points): 18 to 30 s each on 4 vCPUs (AMD EPYC), summing to 12 min.", "r²SCAN single point, 96 runs (36 atoms, 24 k-points): 13 to 20 s each on 16 vCPUs, summing to 27 min.", "r²SCAN DFPT permittivity and Born charges with their ground state (18 atoms, 36 k-points, further k-points of its own for the field's response): 12 s on 16 vCPUs (AMD EPYC).", "phonopy, phonon spectrum and thermal properties from given force constants (18 atoms): 5 s on 4 vCPUs (AMD EPYC).", "phonopy, phonon density of states from given force constants (18 atoms): 3 s on 4 vCPUs (AMD EPYC).", "phonopy, phonon dispersion from given force constants (18 atoms): 2 s on 4 vCPUs (AMD EPYC).", "Together these used 8.0 vCPU-hours."]}}